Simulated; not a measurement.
{"material": "ZrO2 with Sr on 3.12% of the cation sites and compensating vacancies on 1.56% of the O sites, as a (111) film at 0% biaxial strain", "series": ["Fluorite oxides with 1 Sr on cation sites and 1 anion vacancy, in a cell of 32 formula units, as a (111) film at 0% strain: the host changes", "ZrO2 with 1 X on cation sites and 1 anion vacancy, in a cell of 32 formula units, as a (111) film at 0% strain: the element X changes", "ZrO2 with n Sr on cation sites and n anion vacancies, in a cell of 32 formula units, as a (111) film at 0% strain: the number n changes", "ZrO2 with 1 Sr on cation sites and 1 anion vacancy, in a cell of 32 formula units, as a (111) film: the strain changes"], "method": "Plane-wave PAW DFT in our DFT code, with static nuclei, in a neutral periodic cell of 32 formula units, Zr31SrO63. Structures were searched with the learned potential PET-MAD, which also proposed the steps, and relaxed on r²SCAN+rVV10's forces at the k-point (¼, ¼, ¼). Values in r²SCAN, PBEsol and LDA are each relaxed again in that functional, on its own lattice, and HSE06's are single points on the r²SCAN+rVV10 structures. Energies, gaps and charges are taken on four k-points that include Γ, after a search for lower electronic states, which also tries spin in the main method, and in the others if the gap is narrow. A gap is between the last filled and the first empty level there, a defect's included. The smooth cutoff is centred at 570 eV, or 510 eV in HSE06. The film is a bulk cell with no surfaces, whose plane is held at this strain from the same composition's stress-free polar phase (positive is tensile). It can stretch and shear out of that plane. The polar phase's long axis is a, its polar and spacer layers alternate along b, and its polar axis is c. Space groups are those of the pure oxides. The starting state was tested for a plateau by relaxing its atoms further, towards 0.001 eV/Å, and then its cell if they moved, and any fall of over 0.5 meV per formula unit was kept. The reversed states and any minimum on a route weren't tested so. The cations are in one fixed quasi-random arrangement. Coordinations are Hoppe's effective ones, with their weighted bond lengths. The dopants' and vacancies' sites aren't searched again in the reversed state, so it can differ in energy. Uniform reversal is a climbing elastic band on which the rows of anions along c are held in step, as is the ions' net shift along a and b. The atoms are otherwise free. A barrier is its top over the starting state. That top wasn't tested for a second unstable direction, so a lower way may lie beside it. The polarisation is half the charge that a reversal moves along c, by Berry phases. Those phases, and the images' and the reversed state's energies, are at (¼, ¼, ¼). The steepest slope is the field along c at which the band's own path would run downhill throughout. Nothing is relaxed in a field, so it only estimates the intrinsic coercive field. Real films switch by nuclei and moving walls, at lower fields. The free path holds no atoms, and its barrier depends on the cell's size. It was searched with PET-MAD, on which its way between the saddles rests. The other methods have only the saddle that is highest in the main one.", "known_errors": ["The checks against measurements give mean differences, for r²SCAN+rVV10 unless another method is named. Our marks were set beforehand. A value's is in brackets, and changes between compositions or stresses have to be within 50% of their size, with 80% going the right way.", "The polarisation by the tetragonal route, against spontaneous ones inferred from Y-doped HfO2 films: 12% off on 3 values (mark 20%). This met our marks.", "That polarisation, against √3 times the remanent one of (111) HfO2 films with Ce, Y or Zr: 2.1 times as large on 5 values (mark 20%); the changes are 46% off; 2 of 2 go the right way. This missed our marks. A remanent value counts only the part of a film that is polar and switches.", "The steepest slope of a uniform reversal's energy against its polarisation, on the route where it's least, against the coercive fields along c of (111) HfO2 films with Ce, Y or Zr: 7.7 times as large on 5 values (mark 50%). This missed our marks. Films switch by nuclei and moving walls.", "Barriers have no measured values. Other dopants weren't checked, nor the effects of vacancies or strain.", "VASP's r²SCAN+rVV10 differs by 4% on 22 barriers (of 74 meV per formula unit on average).", "In undoped crystals, on 24 barriers (of 106 meV per formula unit on average), the differences from the RPA are 5% for r²SCAN+rVV10, 7% for r²SCAN, 5% for PBEsol, 9% for LDA and 12% for HSE06.", "The free path is searched twice, the second time harder, and the lower sound one is kept. ", "Our DFT code warns that the Berry phases' mesh is coarse, but 2×2×4 k-points changed 15 polarisations by 0.3% at most.", "Another quasi-random arrangement of the dopants changed 48 uniform barriers by 11% on average, and 37 meV per formula unit at most."], "starting_state": {"r²SCAN+rVV10": {"a_b_c_A": [5.281, 5.066, 5.105], "volume_per_cation_site_A3": 34.15, "by_element": {"Sr": {"coordination": 6.3, "bond_A": 2.443, "bader_charge_e": 1.59}, "Zr": {"coordination": 6.6, "bond_A": 2.143, "bader_charge_e": 2.69}, "O": {"bond_A": 2.144, "bader_charge_e": -1.35}}, "mean_anion_shifts_from_fluorite_A": {"tetragonal_along_a": 0.351, "polar_along_c": 0.281, "antipolar_along_c": 0.276}, "mean_stress_in_the_plane_GPa": 0.0}, "gap_eV": {"r²SCAN+rVV10": 3.96, "HSE06": 5.07}}, "uniform_reversal": {"by the tetragonal structure": {"motion": "The threefold oxygens go back through their fluorite sites, and the same layers end polar.", "barrier_meV_per_formula_unit": {"r²SCAN+rVV10": 39.7, "r²SCAN": 37.8, "PBEsol": 37.6, "LDA": 35.0, "HSE06": 36.0}, "polarisation_uC_per_cm2": {"r²SCAN+rVV10": 48.3, "r²SCAN": 46.5, "PBEsol": 49.0, "LDA": 50.6}, "steepest_slope_as_a_field_there_and_back_MV_per_cm": {"r²SCAN+rVV10": [8.5, 4.9], "r²SCAN": [8.2, 4.9], "PBEsol": [8.1, 5.0], "LDA": [7.7, 6.6]}, "reversed_state's_energy_meV_per_formula_unit": {"r²SCAN+rVV10": 26.3, "r²SCAN": 24.4, "PBEsol": 23.1, "LDA": 24.0}, "r²SCAN+rVV10": {"tetragonal_minimum": "yes", "polarisation_normal_to_the_film_uC_per_cm2": 28.1, "anions'_mean_travel_against_the_cations_A": 0.529, "effective_charge_of_an_anion_over_that_travel_e": -1.98, "images": {"charge_switched_uC_per_cm2": [0.0, 6.6, 13.2, 20.0, 26.7, 37.1, 46.5, 56.7, 66.8, 76.2, 83.3, 90.0, 96.6], "energy_meV_per_formula_unit": [0.0, 5.6, 17.3, 27.1, 30.2, 24.5, 18.6, 24.4, 34.7, 39.6, 37.0, 30.2, 26.3], "largest_force_left_eV_per_A": 0.04}}, "top": {"r²SCAN+rVV10": {"a_b_c_A": [5.253, 5.087, 5.109], "angles_deg": [89.7, 90.3, 90.1], "volume_per_cation_site_A3": 34.13, "by_element": {"Sr": {"coordination": 6.6, "bond_A": 2.409, "bader_charge_e": 1.59}, "Zr": {"coordination": 6.4, "bond_A": 2.135, "bader_charge_e": 2.69}, "O": {"coordination": 3.2, "bond_A": 2.139, "bader_charge_e": -1.35}}, "mean_anion_shifts_from_fluorite_A": {"tetragonal_along_a": 0.301, "polar_along_c": -0.13, "antipolar_along_c": -0.106}, "mean_stress_in_the_plane_GPa": -1.4}, "gap_eV": {"r²SCAN+rVV10": 4.18, "HSE06": 5.3}}}, "with the layers changing roles": {"motion": "The spacer layers turn polar as the polar ones turn into spacers. Halfway is the Pbcn structure, or the tetragonal one where the antipolar shift vanishes.", "barrier_meV_per_formula_unit": {"r²SCAN+rVV10": 45.9, "r²SCAN": 43.6, "PBEsol": 44.2, "LDA": 42.8, "HSE06": 42.6}, "polarisation_uC_per_cm2": {"r²SCAN+rVV10": 49.0, "r²SCAN": 46.9, "PBEsol": 49.6, "LDA": 51.6}, "steepest_slope_as_a_field_there_and_back_MV_per_cm": {"r²SCAN+rVV10": [9.0, 7.4], "r²SCAN": [8.7, 7.2], "PBEsol": [8.8, 7.3], "LDA": [8.8, 6.8]}, "reversed_state's_energy_meV_per_formula_unit": {"r²SCAN+rVV10": 22.0, "r²SCAN": 20.4, "PBEsol": 21.1, "LDA": 23.1}, "antipolar_shift_near_halfway_A": {"r²SCAN+rVV10": 0.02, "r²SCAN": 0.02, "PBEsol": 0.02, "LDA": 0.02}, "r²SCAN+rVV10": {"polarisation_normal_to_the_film_uC_per_cm2": 28.5, "anions'_mean_travel_against_the_cations_A": 0.538, "effective_charge_of_an_anion_over_that_travel_e": -1.97, "images": {"charge_switched_uC_per_cm2": [0.0, 6.3, 12.3, 17.9, 23.8, 30.8, 39.5, 52.6, 63.4, 74.6, 82.7, 90.5, 98.0], "energy_meV_per_formula_unit": [0.0, 5.2, 16.1, 26.0, 32.9, 34.5, 30.1, 26.5, 37.8, 45.8, 40.4, 28.4, 22.0], "largest_force_left_eV_per_A": 0.03}}, "top": {"r²SCAN+rVV10": {"a_b_c_A": [5.26, 5.092, 5.109], "angles_deg": [89.7, 90.2, 90.0], "volume_per_cation_site_A3": 34.2, "by_element": {"Sr": {"coordination": 6.7, "bond_A": 2.422, "bader_charge_e": 1.59}, "Zr": {"coordination": 6.3, "bond_A": 2.133, "bader_charge_e": 2.69}, "O": {"coordination": 3.2, "bond_A": 2.137, "bader_charge_e": -1.35}}, "mean_anion_shifts_from_fluorite_A": {"tetragonal_along_a": 0.303, "polar_along_c": -0.12, "antipolar_along_c": 0.12}, "mean_stress_in_the_plane_GPa": -0.9}, "gap_eV": {"r²SCAN+rVV10": 4.15, "HSE06": 5.26}}}, "across the cation planes": {"motion": "The threefold oxygens go on through a plane of cations, by the Pbcm structure. That moves charge the opposite way to the other two routes.", "barrier_meV_per_formula_unit": {"r²SCAN+rVV10": 129.5, "r²SCAN": 140.1, "PBEsol": 132.9, "LDA": 132.5, "HSE06": 158.6}, "polarisation_uC_per_cm2": {"r²SCAN+rVV10": 64.5, "r²SCAN": 65.9, "PBEsol": 64.6, "LDA": 64.6}, "steepest_slope_as_a_field_there_and_back_MV_per_cm": {"r²SCAN+rVV10": [15.7, 14.4], "r²SCAN": [16.1, 15.1], "PBEsol": [16.3, 15.0], "LDA": [17.2, 15.4]}, "reversed_state's_energy_meV_per_formula_unit": {"r²SCAN+rVV10": -0.1, "r²SCAN": -0.1, "PBEsol": -0.1, "LDA": -0.1}, "r²SCAN+rVV10": {"polarisation_normal_to_the_film_uC_per_cm2": 37.6, "anions'_mean_travel_against_the_cations_A": 0.694, "effective_charge_of_an_anion_over_that_travel_e": -2.01, "images": {"charge_switched_uC_per_cm2": [0.0, 7.6, 17.2, 29.5, 45.0, 63.6, 81.9, 98.5, 111.7, 121.6, 129.0], "energy_meV_per_formula_unit": [0.0, 6.9, 31.8, 72.6, 111.6, 129.0, 111.8, 71.5, 31.3, 6.9, -0.1], "largest_force_left_eV_per_A": 0.05}}, "top": {"r²SCAN+rVV10": {"a_b_c_A": [5.312, 5.014, 5.042], "angles_deg": [91.3, 90.3, 90.2], "volume_per_cation_site_A3": 33.57, "by_element": {"Sr": {"coordination": 6.2, "bond_A": 2.46, "bader_charge_e": 1.59}, "Zr": {"coordination": 6.1, "bond_A": 2.126, "bader_charge_e": 2.67}, "O": {"coordination": 3.0, "bond_A": 2.116, "bader_charge_e": -1.34}}, "mean_anion_shifts_from_fluorite_A": {"tetragonal_along_a": 0.355, "polar_along_c": 0.615, "antipolar_along_c": 0.614}, "mean_stress_in_the_plane_GPa": 1.1}, "gap_eV": {"r²SCAN+rVV10": 3.81, "HSE06": 4.88}}}}, "easiest_uniform_route": {"r²SCAN+rVV10": "by the tetragonal structure", "r²SCAN": "by the tetragonal structure", "PBEsol": "by the tetragonal structure", "LDA": "by the tetragonal structure", "HSE06": "by the tetragonal structure"}, "lowest_free_path_found": {"search": "PET-MAD relaxed 14 paths, towards 3 reversed states. The one that was kept, by its r²SCAN+rVV10 top, began as the route by the tetragonal structure, taken as a moving front. It has 3 high summits in PET-MAD, of which r²SCAN+rVV10 refined 1.", "barrier_meV_per_formula_unit": {"r²SCAN+rVV10": 31.8, "r²SCAN": 30.6, "PBEsol": 29.8, "HSE06": 28.8}, "r²SCAN+rVV10": {"barrier_eV_per_cell": 1.02, "barrier_over_the_lowest_uniform_one": 0.8, "rows_of_oxygen_at_the_top": {"under a fifth of the way": 0, "on their way": 4, "over four fifths of the way": 4}}, "top": {"r²SCAN+rVV10": {"a_b_c_A": [5.249, 5.088, 5.107], "angles_deg": [89.7, 90.4, 90.1], "volume_per_cation_site_A3": 34.1, "by_element": {"Sr": {"coordination": 6.7, "bond_A": 2.437, "bader_charge_e": 1.59}, "Zr": {"coordination": 6.5, "bond_A": 2.139, "bader_charge_e": 2.69}, "O": {"bond_A": 2.143, "bader_charge_e": -1.35}}, "mean_anion_shifts_from_fluorite_A": {"tetragonal_along_a": 0.307, "polar_along_c": -0.146, "antipolar_along_c": -0.122}, "mean_stress_in_the_plane_GPa": -1.2}, "gap_eV": {"r²SCAN+rVV10": 4.29, "HSE06": 5.41}}}, "changes": {"from": "ZrO2 with Sr on 3.12% of the cation sites and compensating vacancies on 1.56% of the O sites, stress-free", "the barrier to uniform reversal by the tetragonal structure, in meV per formula unit": {"r²SCAN+rVV10": 1.9, "r²SCAN": 1.4, "PBEsol": 1.7, "LDA": 1.7, "HSE06": 1.1, "methods_agree_on_the_sign": "too close to tell"}, "the barrier to uniform reversal with the layers changing roles, in meV per formula unit": {"r²SCAN+rVV10": 1.8, "r²SCAN": 1.5, "PBEsol": 1.7, "LDA": 1.8, "HSE06": 0.9, "methods_agree_on_the_sign": "too close to tell"}, "the barrier to uniform reversal across the cation planes, in meV per formula unit": {"r²SCAN+rVV10": 1.5, "r²SCAN": 0.5, "PBEsol": 0.2, "LDA": 2.3, "HSE06": -0.6, "methods_agree_on_the_sign": "too close to tell"}, "the barrier on the lowest free path found, in meV per formula unit": {"HSE06": 2.0, "methods_agree_on_the_sign": "too close to tell among these, but there is no value in r²SCAN, PBEsol and LDA", "note": "In the other case the free path's top may not be its true saddle."}, "the polarisation that reverses by the tetragonal structure, in μC/cm²": {"r²SCAN+rVV10": 0.3, "r²SCAN": 0.3, "PBEsol": 0.2, "LDA": 0.3, "methods_agree_on_the_sign": "too close to tell"}, "the polarisation that reverses across the cation planes, in μC/cm²": {"r²SCAN+rVV10": 0.0, "r²SCAN": 0.0, "PBEsol": 0.0, "LDA": 0.0, "methods_agree_on_the_sign": "too close to tell"}}, "r²SCAN+rVV10_structure_at_the_top_by_the_tetragonal_structure": {"cell_A": [[10.506, 0.043, 0.006], [-0.057, 10.174, 0.006], [-0.057, 0.043, 10.218]], "fractional_positions": {"Sr": "0.9911 0.9958 0.0172", "Zr": "0.9954 0.0057 0.5301; 0.0060 0.2384 0.2719; 0.0096 0.2490 0.7766; 0.9928 0.5067 0.0279; 0.9938 0.4962 0.5164; 0.0034 0.7503 0.2795; 0.0229 0.7315 0.7609; 0.2540 0.0019 0.2726; 0.2626 0.0118 0.7819; 0.2388 0.2468 0.0275; 0.2413 0.2478 0.5266; 0.2559 0.5054 0.2789; 0.2670 0.5091 0.7826; 0.2371 0.7451 0.0318; 0.2475 0.7542 0.5247; 0.4910 0.0080 0.0308; 0.4882 0.0082 0.5285; 0.5035 0.2461 0.2774; 0.5103 0.2553 0.7780; 0.4895 0.5099 0.0335; 0.4907 0.5057 0.5263; 0.5086 0.7459 0.2841; 0.5167 0.7491 0.7789; 0.7543 0.0043 0.2771; 0.7448 0.0163 0.7644; 0.7386 0.2417 0.0275; 0.7444 0.2522 0.5211; 0.7584 0.5012 0.2752; 0.7647 0.5093 0.7777; 0.7390 0.7415 0.0382; 0.7531 0.7526 0.5288", "O": "0.1449 0.1213 0.1535; 0.1025 0.1157 0.3977; 0.1470 0.1106 0.6427; 0.1201 0.1289 0.8867; 0.0771 0.3533 0.1203; 0.1597 0.3631 0.3776; 0.0828 0.3533 0.6208; 0.1719 0.3659 0.8751; 0.1415 0.6049 0.1464; 0.1051 0.6192 0.3991; 0.1522 0.6172 0.6506; 0.1156 0.6166 0.8998; 0.1028 0.8471 0.1434; 0.1617 0.8646 0.3819; 0.0925 0.8550 0.6208; 0.1540 0.8638 0.8745; 0.3909 0.1385 0.1512; 0.3520 0.1328 0.4006; 0.3946 0.1408 0.6518; 0.3614 0.1419 0.9032; 0.3316 0.3982 0.1236; 0.4118 0.3913 0.3770; 0.3330 0.3971 0.6253; 0.4242 0.4037 0.8741; 0.3897 0.6423 0.1503; 0.3553 0.6345 0.3981; 0.4051 0.6425 0.6478; 0.3632 0.6454 0.8987; 0.3365 0.8994 0.1185; 0.4104 0.8885 0.3812; 0.3397 0.8965 0.6282; 0.4258 0.9007 0.8707; 0.6370 0.1101 0.1471; 0.6022 0.1165 0.3964; 0.6400 0.1302 0.6434; 0.6044 0.1204 0.8964; 0.5807 0.3552 0.1240; 0.6606 0.3602 0.3748; 0.5872 0.3706 0.6290; 0.6742 0.3610 0.8723; 0.6365 0.6124 0.1581; 0.6071 0.6192 0.4074; 0.6555 0.6325 0.6579; 0.6126 0.6208 0.9069; 0.5841 0.8564 0.1306; 0.6605 0.8623 0.3865; 0.5994 0.8799 0.6412; 0.6934 0.8701 0.8896; 0.8754 0.1455 0.1573; 0.8535 0.1263 0.4044; 0.8937 0.1347 0.6471; 0.8518 0.1388 0.8880; 0.8267 0.4027 0.1099; 0.9094 0.3846 0.3701; 0.8331 0.3956 0.6202; 0.9258 0.4080 0.8629; 0.8928 0.6316 0.1525; 0.8525 0.6286 0.4010; 0.9043 0.6272 0.6431; 0.8675 0.6593 0.8967; 0.8366 0.8762 0.1459; 0.9068 0.8809 0.3954; 0.8543 0.8817 0.6587"}}, "notes_on_the_results": {"doubts": ["In LDA no saddle was found near the free path's top, so it has no value there."]}, "run_times": ["tighter r²SCAN+rVV10 relaxations of the phases in our DFT code, 6 runs (95 atoms): 48 to 242 s each on 8 vCPUs (AMD EPYC, Intel Xeon).", "one route's r²SCAN+rVV10 relaxations and elastic bands in our DFT code, with starts and steps from PET-MAD, 3 runs (95 atoms): 790 to 2,097 s each on 8 vCPUs (AMD EPYC, Intel Xeon).", "a search for paths with PET-MAD, and its r²SCAN+rVV10 saddles in our DFT code, 2 runs (95 atoms): 786 to 1,277 s each on 16 vCPUs (Intel Xeon).", "r²SCAN+rVV10 single points in our DFT code, with a search for lower electronic states and Bader charges (95 atoms): 1,044 s on 8 vCPUs (AMD EPYC).", "the phases, bands and saddle relaxed again in r²SCAN, in our DFT code, with steps from PET-MAD, 2 runs (95 atoms): 79 to 1,794 s each on 8 vCPUs (AMD EPYC, Intel Xeon).", "tighter r²SCAN relaxations of the phases in our DFT code, 2 runs (95 atoms): 47 to 418 s each on 8 vCPUs (AMD EPYC, Intel Xeon).", "r²SCAN single points in our DFT code, with a search for lower electronic states (95 atoms): 450 s on 8 vCPUs (AMD EPYC).", "the phases, bands and saddle relaxed again in PBEsol, in our DFT code, with steps from PET-MAD, 2 runs (95 atoms): 62 to 3,817 s each on 8 vCPUs (AMD EPYC, Intel Xeon).", "tighter PBEsol relaxations of the phases in our DFT code, 2 runs (95 atoms): 32 to 209 s each on 8 vCPUs (AMD EPYC, Intel Xeon).", "PBEsol single points in our DFT code, with a search for lower electronic states (95 atoms): 111 s on 8 vCPUs (AMD EPYC).", "the phases, bands and saddle relaxed again in LDA, in our DFT code, with steps from PET-MAD, 2 runs (95 atoms): 61 to 2,168 s each on 8 vCPUs (AMD EPYC, Intel Xeon).", "tighter LDA relaxations of the phases in our DFT code, 2 runs (95 atoms): 36 to 193 s each on 8 vCPUs (AMD EPYC, Intel Xeon).", "LDA single points in our DFT code, with a search for lower electronic states (95 atoms): 89 s on 8 vCPUs (AMD EPYC).", "HSE06 single points in our DFT code, with a search for lower electronic states (95 atoms): 1,556 s on 16 vCPUs (AMD EPYC).", "HSE06 single points in our DFT code, with a search for lower electronic states (95 atoms): 57 s on one H100.", "r²SCAN+rVV10 single points in our DFT code, with a search for lower electronic states and Berry phases (95 atoms): 4,531 s on 8 vCPUs (Intel Xeon).", "r²SCAN single points in our DFT code, with a search for lower electronic states and Berry phases (95 atoms): 2,617 s on 8 vCPUs (Intel Xeon).", "PBEsol single points in our DFT code, with a search for lower electronic states and Berry phases (95 atoms): 2,006 s on 8 vCPUs (Intel Xeon).", "LDA single points in our DFT code, with a search for lower electronic states and Berry phases (95 atoms): 625 s on 8 vCPUs (Intel Xeon)."]}